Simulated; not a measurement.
{"formula": "Mg4ZnSn", "space_group": "R-3m", "property": "plasma frequency and Fermi velocity", "method": {"name": "r²SCAN", "program": "The DFT code and BoltzTraP2 26.3.1", "known_error": "In our tests on 28 metals, its plasma frequencies missed the measured ones by 13% in the median and were mostly too high, most of all in the magnets Fe and FeSn, at 1.7 and 2.6 times the measured."}, "notes": ["BoltzTraP2 interpolated the bands from 144 irreducible k-points. The sums over the Fermi surface are at 300 K, without spin–orbit coupling. The plasma frequency is Drude's, unscreened. All electrons are taken to have one mean free path λ, which isn't calculated. Correlations that make electrons heavier are left out."], "values": {"plasma_frequency_eV": 5.23, "rms_fermi_velocity_1e5_m_per_s": 8.18, "resistivity_times_mean_free_path_1e-16_ohm_m2": 15.7, "lowest_plasma_frequency_eV": 5.19, "highest_plasma_frequency_eV": 5.25, "resistivity_times_mean_free_path_along_best_axis_1e-16_ohm_m2": 15.3, "resistivity_times_mean_free_path_along_worst_axis_1e-16_ohm_m2": 16.3}, "structure": {"cell": {"a": 4.662, "c": 22.971}, "sites": [["Mg", "6c", 0, 0, 0.1201], ["Mg", "6c", 0, 0, 0.3709], ["Zn", "3a", 0, 0, 0], ["Sn", "3b", 0, 0, 0.5]], "relaxed_in": "r²SCAN", "starting_structure": "a calculated one from the Alexandria database"}, "ground_state": {"method": "r²SCAN", "program": "dft", "energy_above_hull_meV_per_atom": 95, "magnetic_order": "none"}, "notes_on_the_results": {"notes": ["The plasma frequency is 5.25 eV in the ab plane and 5.19 along c, with a root mean square of 5.23. On their own k-mesh, these sums have 0.38 states per eV and atom at the Fermi level.", "The resistivity times λ is 15.3 × 10⁻¹⁶ Ω m² in the ab plane and 16.3 along c, with a harmonic mean of 15.7."]}, "run_times": {"this_property": ["r²SCAN single point with band energies, 2 runs (6 atoms, 338 k-points): 9 s (bands at 58 k-points) and 15 s (bands at 144 k-points) on 4 vCPUs (AMD EPYC).", "r²SCAN single point with band energies (6 atoms, 338 k-points, bands at 320 k-points): 6 s on 16 vCPUs (AMD EPYC).", "BoltzTraP2, band interpolation and Boltzmann transport, 2 runs (6 atoms, 5 bands): 13 s (58 irreducible k-points) and 13 s (144 irreducible k-points) on 4 vCPUs (AMD EPYC).", "Together these used 4.9 vCPU-minutes."]}}